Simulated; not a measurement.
{"material": "amorphous La₂O₃", "defect": "interstitial Pt", "method": "These results are calculated by density functional theory, in the hybrid HSE06 unless a key names another functional. The film is modelled by 6 periodic cells, with no surface, which were chosen from 9 for a low energy and a wide gap. First the learned potential PET-MAD-S 1.6 quenched them from the melt at about 400 K/ps, with springs to keep hot anions from pairing. r²SCAN then aged each by keeping whichever of over 100 local disturbances lowered it, and r²SCAN+rVV10 relaxed it to zero stress. Plain r²SCAN then relaxed its atoms once more. Each site is a random hollow of a cell. The film only relaxes about the defect, and isn't melted or annealed with it, so an impurity that was there during growth may be bonded otherwise. The search can move the defect by a bond or more, and to another place at each charge. Our plane-wave PAW DFT code relaxed each charge at fixed volume and spin, first in r²SCAN (500 eV) from distorted starts and from the neighbouring charges' structures, and then in HSE06 (450 eV) from the best of those, at Γ. Spin–orbit coupling and zero-point motion are left out. Charged cells have Kumagai and Oba's correction, and vertical levels that of Gake et al., both in our own code, with the film's dielectric constants from perturbation theory in r²SCAN, at Γ in one to three of its cells.", "known_error": "In our tests, mostly on vacancies, H and main-group guests in oxides and nitrides, a site's thermodynamic level in HSE06 moved by 0.05 eV in VASP at the same structures (root mean square), by 0.2 in a cell four times as large, and by 0.2 with 60% more starts, which moved a mean of six sites by 0.1. Most hardly moved, and a few by 1 eV or more. Those starts moved HSE06's vertical levels by 0.4 eV, and formation energies in both HSE06 and r²SCAN by 0.2, apart from two sites in Si₃N₄. Where we compared them, HSE06's gaps of such cells lay from about 1.5 eV under measured ones (SiO₂ and AlN) to about 1 over (Nb₂O₅), so whether a level near an edge is in a real film's gap isn't settled.", "check_against_measurements": "In HSE06, eleven vertical levels in amorphous oxides were 0.9 eV from measured absorption, photoemission and detrapping energies (root mean square), which misses our bar of 0.6, though an absorption also has the attraction that these leave out. The error in a change was 1.2 eV, against 2.1 for predicting none. HSE06's thermodynamic levels in two silicate glasses failed against redox potentials in melts: under 80% of pairs were in order, and changes were worse than predicting none. A melt compensates each charge and these cells don't, and the errors follow the defect's charge, by about 1 eV for each unit.", "definitions": "A level is the Fermi level at which two relaxed charges are equal in energy, whatever barrier lies between them. A vertical level keeps the atoms of its first charge, and has no attraction between electron and hole. Each method's edges are its own highest filled and lowest empty levels of the same cell with nothing added. They can be tail states, and they and the film's own traps can lie on the miscoordinated atoms that a fast quench leaves. U is the level at which a charge gains an electron less that at which it loses one. It is given only at sites where every carrier is on or beside the defect, and the spin on the Pt changes in both steps with no bond between anions made or broken, so its mean needn't be the difference of the mean levels. A carrier counts as spread if under about half of it lies in a sphere of 15 atoms' volume. So small a cell can't hold a shallow, hydrogen-like state. A state with no unpaired electron is spin-restricted. Each method has its own state of each charge, which is the lowest that it found, except that one with a spread carrier has to be 0.7 eV lower to count, and one with a carrier trapped elsewhere 0.5 eV. Charges that weren't tried can be lower, as the film itself can trap further carriers. A bond is any contact within 0.45 Å of the covalent radii's sum that no third atom bridges at over 80°. Formation energies have the Fermi level at the method's own valence edge, and exchange atoms with fcc Pt. They leave out what the glass itself gained, where undoing the defect shows a gain. If the Pt held all the change, its formal valence would be the charge. An atom's spin or share is that in its Voronoi cell.", "charges_tried": ["+4", "+3", "+2", "+1", "0", "−1"], "site": "4 of 6", "place_angstrom": [4.16, 4.48, 6.8], "the_host_cells_atoms_by_number_of_bonds_in_r2scan": {"La": {"5": 1, "6": 29, "7": 12}, "O": {"3": 2, "4": 48, "5": 13}}, "structure_before_relaxing_made_from_the_r2scan_host": {"lattice_angstrom": [[11.757, 0.444, 0.135], [0.454, 12.668, -0.64], [0.139, -0.635, 12.331]], "positions_angstrom": {"La1": [8.71, 5.43, 1.19], "La2": [9.55, 11.95, 7.87], "La3": [7.86, 2.36, 2.75], "La4": [1.95, 3.36, 6.98], "La5": [11.93, 8.4, 2.04], "La6": [4.25, 1.99, 0.21], "La7": [7.84, 1.66, 11.31], "La8": [10.74, 0.7, 5.07], "La9": [5.92, 7.7, 11.26], "La10": [7.96, 8.59, 8.49], "La11": [1.58, 0.22, 9.69], "La12": [5.89, 8.88, 5.01], "La13": [4.77, 3.44, 4.09], "La14": [8.48, 4.96, 9.33], "La15": [11.64, 6.86, 7.69], "La16": [9.58, 9.23, 5.08], "La17": [0.75, 4.05, 10.49], "La18": [1.77, 1.39, 3.23], "La19": [6.97, 2.6, 7.31], "La20": [8.02, 5.66, 5.15], "La21": [7.64, 12.29, 4.85], "La22": [10.27, 7.35, 11.23], "La23": [2.16, 4.77, 1.53], "La24": [5.25, -0.96, 9.1], "La25": [11.74, 10.65, 10.45], "La26": [5.3, 6.48, 2.18], "La27": [1.14, 10.42, 6.13], "La28": [3.4, 10.69, 11.77], "La29": [4.45, 4.34, 10.56], "La30": [5.99, 12.09, 1.92], "La31": [3.02, 10.23, 2.89], "La32": [3.41, 8.79, 8.27], "La33": [8.03, 10.83, 11.3], "La34": [2.44, 7.03, 4.78], "La35": [10.4, 11.67, 1.53], "La36": [8.1, 8.89, 1.88], "La37": [10.56, 2.59, 7.92], "La38": [-0.41, 4.47, 4.18], "La39": [3.42, 0.09, 6.18], "La40": [2.16, 7.85, -0.99], "La41": [11.33, 1.46, 12.9], "La42": [5.42, 6.02, 7.64], "O43": [1.22, 5.28, 5.9], "O44": [2.26, 9.37, 10.19], "O45": [12.27, 3.6, 2.28], "O46": [11.42, 0.79, 2.72], "O47": [8.13, 8.54, 11.21], "O48": [9.83, 7.42, 1.35], "O49": [8.14, 11.16, 1.25], "O50": [3.04, 2.19, 5.17], "O51": [7.15, 7.37, 3.6], "O52": [9.23, 4.46, 3.45], "O53": [9.61, 6.99, 8.87], "O54": [2.68, 3.68, -0.59], "O55": [0.21, 11.49, 8.22], "O56": [11.57, 2.82, 5.55], "O57": [4.14, 5.89, 12.44], "O58": [7.67, 10.12, 3.98], "O59": [8.8, 4.18, 7.06], "O60": [11.78, 2.26, 10.63], "O61": [3.45, 11.12, 7.32], "O62": [9.78, 4.99, 11.3], "O63": [6.14, 4.03, 8.84], "O64": [3.19, -0.22, 2.12], "O65": [0.87, 6.11, 3.08], "O66": [4.05, 6.95, 9.64], "O67": [11.14, 9.86, 0.01], "O68": [1.39, 9.01, 4.0], "O69": [4.2, 7.62, 6.37], "O70": [7.09, 7.39, 6.56], "O71": [13.69, 14.31, 7.12], "O72": [5.5, 10.52, 0.1], "O73": [5.76, 9.51, 9.17], "O74": [6.49, 4.34, 2.66], "O75": [6.12, 1.35, 4.09], "O76": [7.22, -0.28, 10.12], "O77": [0.99, 5.61, 12.44], "O78": [6.4, 1.03, 0.96], "O79": [5.87, 2.76, 11.55], "O80": [8.88, 1.02, 6.71], "O81": [3.78, -0.25, 10.81], "O82": [12.29, 7.08, 9.96], "O83": [5.61, 0.5, 7.2], "O84": [6.84, 6.63, 9.42], "O85": [1.34, 8.31, 6.98], "O86": [6.98, 7.05, 0.62], "O87": [3.42, 2.74, 2.22], "O88": [8.81, 0.43, 3.86], "O89": [9.71, -0.54, 12.38], "O90": [10.12, 6.95, 5.48], "O91": [10.69, 11.2, 5.74], "O92": [6.01, 4.39, 5.95], "O93": [0.95, -0.69, 11.87], "O94": [3.63, 5.39, 3.43], "O95": [8.66, 2.35, 9.26], "O96": [4.29, 8.31, 3.43], "O97": [7.96, 10.53, 6.83], "O98": [9.0, 3.03, 0.78], "O99": [5.02, 11.23, 4.12], "O100": [2.27, 9.46, 0.83], "O101": [10.22, 9.7, 2.94], "O102": [9.67, 10.15, 9.38], "O103": [11.62, 4.51, 8.41], "O104": [2.73, 4.11, 9.02], "O105": [1.92, 11.98, 4.32], "Pt106": [4.16, 4.48, 6.8]}}, "gap_in_hse06_ev": 4.81, "gap_in_r2scan_ev": 3.78, "levels": [{"charges": "+4/+3", "above_valence_edge_in_hse06_ev": 0.78, "below_conduction_edge_in_hse06_ev": 4.03, "above_valence_edge_in_r2scan_ev": 0.22}, {"charges": "+3/+2", "above_valence_edge_in_hse06_ev": 1.28, "below_conduction_edge_in_hse06_ev": 3.53, "above_valence_edge_in_r2scan_ev": 0.68}, {"charges": "+2/+1", "above_valence_edge_in_hse06_ev": 2.31, "below_conduction_edge_in_hse06_ev": 2.51, "above_valence_edge_in_r2scan_ev": 1.62}, {"charges": "+1/0", "above_valence_edge_in_hse06_ev": 1.7, "below_conduction_edge_in_hse06_ev": 3.11, "above_valence_edge_in_r2scan_ev": 1.01}, {"charges": "0/−1", "above_valence_edge_in_hse06_ev": 4.14, "below_conduction_edge_in_hse06_ev": 0.67, "above_valence_edge_in_r2scan_ev": 3.22}, {"charges": "+2/0", "above_valence_edge_in_hse06_ev": 2.01, "below_conduction_edge_in_hse06_ev": 2.81, "above_valence_edge_in_r2scan_ev": 1.32}], "vertical_levels": [{"from_charge": "+4", "to_charge": "+3", "above_valence_edge_in_hse06_ev": 1.81, "below_conduction_edge_in_hse06_ev": 3.0}, {"from_charge": "+3", "to_charge": "+4", "above_valence_edge_in_hse06_ev": -0.18, "below_conduction_edge_in_hse06_ev": 4.99, "notes_on_hse06": ["Here it lies within the valence band."]}, {"from_charge": "+3", "to_charge": "+2", "above_valence_edge_in_hse06_ev": 2.27, "below_conduction_edge_in_hse06_ev": 2.54}, {"from_charge": "+2", "to_charge": "+3", "above_valence_edge_in_hse06_ev": 0.29, "below_conduction_edge_in_hse06_ev": 4.52}, {"from_charge": "+1", "to_charge": "+2", "above_valence_edge_in_hse06_ev": 0.01, "below_conduction_edge_in_hse06_ev": 4.81}, {"from_charge": "+1", "to_charge": "0", "above_valence_edge_in_hse06_ev": 2.72, "below_conduction_edge_in_hse06_ev": 2.1}, {"from_charge": "0", "to_charge": "+1", "above_valence_edge_in_hse06_ev": 0.69, "below_conduction_edge_in_hse06_ev": 4.12}, {"from_charge": "−1", "to_charge": "0", "above_valence_edge_in_hse06_ev": 1.44, "below_conduction_edge_in_hse06_ev": 3.37}], "u_by_charge_in_hse06_ev": {"+3": 0.5, "+2": 1.02, "+1": -0.6, "0": 2.44}, "states_in_hse06": [{"charge": "+4", "unpaired_electrons": 2, "carriers": "on or beside the defect", "lowest_of_the_charges_tried_at_fermi_levels": "below 0.78 eV", "formation_energy_in_r2scan_ev": -3.04, "correction_included_in_hse06_ev": 1.72, "bonds_of_the_added_Pt": "O at 1.83, O at 1.87, O at 1.97, O at 2.00, La at 3.80 Å", "atoms_with_most_spin": [{"atom": "Pt106", "spin": 0.9}, {"atom": "O104", "spin": 0.48, "from_the_added_atom_angstrom": 1.8, "bonds": "Pt at 1.83, La at 2.51, La at 2.55 Å"}, {"atom": "O63", "spin": 0.41, "from_the_added_atom_angstrom": 1.9, "bonds": "Pt at 1.87, La at 2.52, La at 2.86, La at 3.03, La at 3.13, La at 3.14 Å"}, {"atom": "O92", "spin": 0.1, "from_the_added_atom_angstrom": 2.0, "bonds": "Pt at 1.97, La at 2.64, La at 2.65, La at 2.85 Å"}], "other_minima": [{"uncorrected_energy_over_this_in_hse06_ev": 0.09, "unpaired_electrons": 2}, {"uncorrected_energy_over_this_in_hse06_ev": 0.6, "unpaired_electrons": 0}], "unpaired_electrons_tried_in_either_method": [0, 2, 4], "starts": {"HSE06": 3, "r²SCAN": 29}, "largest_force_ev_per_angstrom": 0.008, "relaxed_positions_of_atoms_that_moved_over_0.15_angstrom": {"La1": [8.77, 5.46, 1.01], "La2": [9.52, 11.71, 7.75], "La3": [7.97, 2.63, 2.95], "La4": [1.74, 3.17, 6.7], "La7": [7.89, 1.53, 11.49], "La8": [10.81, 0.85, 5.14], "La9": [5.87, 7.94, 11.26], "La11": [1.66, 0.08, 9.69], "La12": [5.96, 8.96, 5.13], "La13": [4.66, 3.3, 4.12], "La14": [8.75, 4.97, 9.07], "La17": [0.46, 4.15, 10.56], "La19": [6.83, 2.24, 7.78], "La21": [7.71, 12.35, 4.71], "La22": [10.22, 7.49, 11.17], "La24": [5.22, -0.89, 9.27], "La26": [5.34, 6.52, 2.51], "La28": [3.27, 10.64, 11.85], "La29": [5.48, 4.76, 11.44], "La37": [10.69, 2.09, 8.55], "La38": [-0.38, 4.59, 4.06], "La39": [3.51, -0.02, 6.14], "La42": [5.35, 5.85, 7.75], "O45": [12.4, 3.6, 2.02], "O48": [9.76, 7.48, 1.22], "O50": [2.98, 2.0, 5.08], "O51": [7.2, 7.51, 3.71], "O54": [3.18, 3.84, -1.05], "O55": [0.09, 11.61, 8.24], "O56": [11.82, 2.9, 5.18], "O57": [4.05, 5.86, 12.78], "O59": [7.31, 4.4, 7.07], "O62": [9.89, 5.07, 11.21], "O63": [5.32, 2.09, 9.79], "O67": [11.03, 9.96, -0.03], "O69": [4.18, 7.46, 6.52], "O70": [6.95, 7.31, 6.68], "O71": [13.36, 14.29, 7.17], "O72": [5.29, 10.31, 0.34], "O74": [6.53, 4.53, 3.54], "O76": [7.35, -0.29, 9.96], "O78": [6.22, 0.74, 0.53], "O79": [6.37, 3.01, 12.44], "O80": [8.87, 1.08, 6.94], "O81": [3.69, -0.32, 10.93], "O83": [5.73, 0.2, 7.16], "O84": [6.71, 5.93, 9.69], "O86": [6.8, 6.81, 0.59], "O87": [3.56, 2.79, 2.14], "O88": [8.9, 0.67, 3.92], "O92": [4.46, 3.37, 7.49], "O95": [8.48, 2.61, 9.46], "O96": [4.31, 8.3, 3.64], "O97": [8.16, 10.14, 6.73], "O100": [2.13, 9.36, 0.87], "O103": [11.17, 4.32, 8.43], "O104": [2.38, 4.18, 8.94], "Pt106": [3.85, 3.17, 9.35]}}, {"charge": "+3", "unpaired_electrons": 1, "carriers": "on or beside the defect", "lowest_of_the_charges_tried_at_fermi_levels": "above 0.78 eV and below 1.28 eV", "formation_energy_in_r2scan_ev": -2.81, "correction_included_in_hse06_ev": 1.1, "bonds_of_the_added_Pt": "O at 1.90, O at 1.97, O at 2.00, O at 2.02, La at 3.78 Å", "atoms_with_most_spin": [{"atom": "Pt106", "spin": 0.55}, {"atom": "O104", "spin": 0.14, "from_the_added_atom_angstrom": 1.9, "bonds": "Pt at 1.90, La at 2.35, La at 2.41 Å"}, {"atom": "O92", "spin": 0.12, "from_the_added_atom_angstrom": 2.0, "bonds": "Pt at 1.97, La at 2.54, La at 2.59, La at 2.90 Å"}], "unpaired_electrons_tried_in_either_method": [1, 3], "starts": {"HSE06": 3, "r²SCAN": 27}, "largest_force_ev_per_angstrom": 0.01, "relaxed_positions_of_atoms_that_moved_over_0.15_angstrom": {"La1": [8.74, 5.44, 0.99], "La2": [9.52, 11.72, 7.75], "La3": [7.93, 2.68, 2.88], "La4": [1.73, 3.18, 6.77], "La7": [7.83, 1.62, 11.51], "La8": [10.86, 0.87, 5.11], "La9": [5.89, 7.89, 11.32], "La12": [5.99, 8.98, 5.14], "La13": [4.66, 3.33, 4.16], "La14": [8.75, 4.97, 9.08], "La17": [0.48, 4.12, 10.54], "La19": [6.74, 2.25, 7.95], "La21": [7.75, 12.45, 4.73], "La22": [10.2, 7.49, 11.18], "La23": [2.27, 4.88, 1.53], "La24": [5.22, -0.91, 9.26], "La26": [5.38, 6.51, 2.53], "La28": [3.26, 10.61, 11.84], "La29": [5.52, 4.63, 11.47], "La33": [8.18, 10.89, 11.22], "La37": [10.66, 2.08, 8.51], "La38": [-0.39, 4.59, 4.07], "La42": [5.32, 5.82, 7.83], "O45": [12.43, 3.57, 2.02], "O48": [9.75, 7.48, 1.22], "O50": [2.99, 2.02, 5.11], "O51": [7.22, 7.55, 3.76], "O54": [3.11, 3.8, -0.93], "O56": [11.82, 2.91, 5.16], "O57": [4.09, 5.83, 12.79], "O59": [7.28, 4.39, 7.14], "O63": [5.55, 2.34, 10.12], "O64": [3.29, 0.08, 1.81], "O67": [11.01, 9.95, -0.02], "O69": [4.15, 7.4, 6.56], "O70": [6.94, 7.32, 6.71], "O71": [13.32, 14.21, 7.08], "O72": [5.22, 10.28, 0.43], "O74": [6.52, 4.58, 3.66], "O76": [7.34, -0.26, 9.95], "O78": [6.25, 0.82, 0.56], "O79": [6.72, 3.29, 12.77], "O80": [8.84, 1.07, 6.95], "O81": [3.69, -0.34, 10.91], "O83": [5.7, 0.23, 7.17], "O84": [6.7, 5.9, 9.78], "O86": [6.83, 6.99, 0.66], "O87": [3.59, 2.88, 2.17], "O88": [8.92, 0.73, 3.88], "O92": [4.49, 3.37, 7.65], "O95": [8.55, 2.61, 9.49], "O96": [4.33, 8.3, 3.66], "O97": [8.13, 10.15, 6.75], "O98": [9.16, 2.99, 0.86], "O100": [2.12, 9.34, 0.86], "O103": [11.11, 4.32, 8.4], "O104": [2.21, 4.05, 8.97], "Pt106": [3.83, 3.19, 9.49]}}, {"charge": "+2", "unpaired_electrons": 0, "carriers": "on or beside the defect", "lowest_of_the_charges_tried_at_fermi_levels": "above 1.28 eV and below 2.01 eV", "formation_energy_in_r2scan_ev": -2.13, "correction_included_in_hse06_ev": 0.61, "bonds_of_the_added_Pt": "O at 1.97, O at 2.06, O at 2.07, O at 2.11, La at 3.79 Å", "other_minima": [{"uncorrected_energy_over_this_in_hse06_ev": 0.09, "unpaired_electrons": 0}], "unpaired_electrons_tried_in_either_method": [0, 2], "starts": {"HSE06": 2, "r²SCAN": 21}, "largest_force_ev_per_angstrom": 0.012, "relaxed_positions_of_atoms_that_moved_over_0.15_angstrom": {"La1": [8.73, 5.44, 0.97], "La2": [9.53, 11.74, 7.76], "La3": [7.92, 2.68, 2.87], "La4": [1.8, 3.21, 6.81], "La7": [7.78, 1.66, 11.49], "La8": [10.85, 0.87, 5.11], "La9": [5.9, 7.87, 11.34], "La12": [5.98, 8.98, 5.15], "La13": [4.65, 3.33, 4.18], "La14": [8.74, 4.97, 9.09], "La17": [0.56, 4.11, 10.52], "La19": [6.63, 2.3, 7.99], "La21": [7.75, 12.47, 4.74], "La23": [2.28, 4.87, 1.51], "La24": [5.22, -0.91, 9.26], "La26": [5.39, 6.5, 2.52], "La28": [3.27, 10.61, 11.84], "La29": [5.45, 4.6, 11.44], "La33": [8.19, 10.89, 11.23], "La37": [10.66, 2.12, 8.48], "La38": [-0.39, 4.58, 4.07], "La42": [5.28, 5.79, 7.84], "O45": [12.42, 3.57, 2.01], "O48": [9.76, 7.49, 1.23], "O50": [2.98, 2.01, 5.09], "O51": [7.23, 7.55, 3.77], "O54": [3.08, 3.85, -0.87], "O56": [11.8, 2.9, 5.15], "O57": [4.09, 5.86, 12.8], "O59": [7.29, 4.41, 7.16], "O63": [5.6, 2.29, 10.22], "O64": [3.26, 0.04, 1.85], "O66": [4.14, 7.04, 9.73], "O67": [11.02, 9.95, -0.01], "O69": [4.16, 7.4, 6.55], "O70": [6.94, 7.33, 6.7], "O71": [13.33, 14.23, 7.08], "O72": [5.24, 10.31, 0.39], "O74": [6.52, 4.58, 3.68], "O76": [7.34, -0.28, 9.97], "O78": [6.23, 0.86, 0.57], "O79": [6.75, 3.39, 12.79], "O80": [8.88, 1.06, 6.92], "O81": [3.68, -0.36, 10.9], "O83": [5.7, 0.25, 7.17], "O84": [6.69, 5.87, 9.79], "O86": [6.85, 7.07, 0.7], "O87": [3.59, 2.86, 2.16], "O88": [8.92, 0.73, 3.87], "O92": [4.48, 3.43, 7.54], "O95": [8.55, 2.61, 9.47], "O96": [4.34, 8.29, 3.65], "O97": [8.13, 10.17, 6.77], "O98": [9.14, 2.98, 0.85], "O100": [2.13, 9.35, 0.86], "O103": [11.11, 4.34, 8.39], "O104": [2.22, 4.16, 8.92], "Pt106": [3.84, 3.18, 9.48]}}, {"charge": "+1", "unpaired_electrons": 1, "carriers": "on or beside the defect", "formation_energy_in_r2scan_ev": -0.51, "correction_included_in_hse06_ev": 0.31, "bonds_of_the_added_Pt": "O at 1.87, O at 1.94 Å", "atoms_with_most_spin": [{"atom": "Pt106", "spin": 0.6}, {"atom": "O104", "spin": 0.21, "from_the_added_atom_angstrom": 1.9, "bonds": "Pt at 1.87, La at 2.43, La at 2.54, La at 2.59 Å"}, {"atom": "O63", "spin": 0.18, "from_the_added_atom_angstrom": 1.9, "bonds": "Pt at 1.94, La at 2.44, La at 2.45, La at 2.47, La at 2.84 Å"}], "unpaired_electrons_tried_in_either_method": [1, 3], "starts": {"HSE06": 1, "r²SCAN": 18}, "largest_force_ev_per_angstrom": 0.021, "relaxed_positions_of_atoms_that_moved_over_0.15_angstrom": {"La2": [9.61, 11.8, 7.83], "La3": [8.01, 2.48, 2.88], "La4": [1.6, 2.97, 6.63], "La6": [4.13, 2.12, 0.02], "La7": [7.7, 1.6, 11.42], "La8": [10.89, 0.82, 5.33], "La11": [1.44, 0.17, 9.47], "La14": [8.35, 5.03, 9.4], "La16": [9.75, 9.19, 5.12], "La17": [0.5, 4.12, 10.68], "La19": [7.08, 2.51, 7.24], "La21": [7.78, 12.21, 4.69], "La29": [4.6, 4.64, 10.78], "La30": [5.9, 12.22, 1.78], "La37": [10.38, 2.64, 8.4], "La38": [-0.38, 4.59, 4.04], "La39": [3.64, -0.01, 6.05], "O45": [12.29, 3.67, 1.97], "O49": [8.07, 11.25, 1.36], "O50": [3.1, 2.03, 5.03], "O54": [2.66, 4.04, -0.8], "O55": [0.24, 11.24, 8.25], "O56": [11.94, 2.91, 4.99], "O57": [4.15, 6.09, 12.53], "O58": [7.8, 9.98, 4.11], "O59": [8.77, 4.22, 7.21], "O60": [11.62, 2.25, 10.51], "O61": [3.39, 11.06, 7.18], "O63": [5.81, 3.92, 8.79], "O66": [3.85, 6.76, 9.56], "O71": [12.5, 14.12, 6.81], "O73": [5.67, 9.53, 9.02], "O78": [6.16, 0.97, 0.65], "O79": [5.88, 2.97, 11.69], "O80": [8.98, 1.09, 6.88], "O82": [12.23, 6.93, 10.02], "O83": [5.88, 0.2, 7.06], "O84": [6.67, 6.53, 9.48], "O88": [8.98, 0.56, 3.98], "O93": [0.91, -0.63, 11.71], "O95": [8.28, 2.52, 9.41], "O97": [8.32, 10.22, 6.82], "O99": [5.18, 11.19, 3.95], "O103": [11.9, 4.44, 8.48], "O104": [3.0, 1.44, 8.1], "Pt106": [4.37, 2.67, 8.48]}}, {"charge": "0", "unpaired_electrons": 0, "carriers": "on or beside the defect", "lowest_of_the_charges_tried_at_fermi_levels": "above 2.01 eV and below 4.14 eV", "formation_energy_in_r2scan_ev": 0.51, "bonds_of_the_added_Pt": "O at 1.96, O at 2.06 Å", "other_minima": [{"uncorrected_energy_over_this_in_hse06_ev": 0.35, "unpaired_electrons": 0}], "unpaired_electrons_tried_in_either_method": [0, 2], "starts": {"HSE06": 2, "r²SCAN": 21}, "largest_force_ev_per_angstrom": 0.024, "relaxed_positions_of_atoms_that_moved_over_0.15_angstrom": {"La2": [9.6, 11.8, 7.83], "La3": [8.03, 2.5, 2.91], "La4": [1.65, 2.96, 6.68], "La6": [4.11, 2.11, 0.02], "La7": [7.69, 1.6, 11.43], "La8": [10.9, 0.82, 5.34], "La11": [1.45, 0.2, 9.45], "La14": [8.3, 5.03, 9.41], "La16": [9.75, 9.2, 5.12], "La17": [0.49, 4.11, 10.69], "La21": [7.79, 12.22, 4.7], "La24": [5.15, -0.83, 9.12], "La29": [4.6, 4.58, 10.72], "La30": [5.89, 12.21, 1.78], "La37": [10.36, 2.66, 8.38], "La38": [-0.36, 4.59, 4.07], "La39": [3.63, 0.01, 6.07], "O45": [12.28, 3.67, 1.97], "O46": [11.46, 0.81, 2.58], "O50": [3.1, 2.02, 5.01], "O54": [2.64, 4.01, -0.78], "O55": [0.23, 11.23, 8.25], "O56": [11.95, 2.91, 5.0], "O57": [4.16, 6.07, 12.52], "O58": [7.8, 9.99, 4.1], "O59": [8.77, 4.24, 7.23], "O60": [11.62, 2.26, 10.51], "O61": [3.38, 11.04, 7.18], "O63": [5.92, 4.02, 8.81], "O66": [3.86, 6.77, 9.57], "O71": [12.47, 14.11, 6.81], "O73": [5.67, 9.58, 9.02], "O78": [6.13, 0.93, 0.63], "O79": [5.88, 2.96, 11.72], "O80": [8.96, 1.09, 6.88], "O82": [12.23, 6.94, 10.02], "O83": [5.88, 0.19, 7.05], "O84": [6.67, 6.59, 9.47], "O88": [8.98, 0.57, 3.98], "O92": [6.14, 4.34, 5.87], "O93": [0.91, -0.64, 11.71], "O95": [8.31, 2.51, 9.44], "O97": [8.34, 10.22, 6.82], "O99": [5.16, 11.18, 3.95], "O103": [11.91, 4.45, 8.49], "O104": [2.98, 1.39, 8.06], "Pt106": [4.34, 2.75, 8.43]}}, {"charge": "−1", "unpaired_electrons": 1, "carriers": "on or beside the defect", "lowest_of_the_charges_tried_at_fermi_levels": "above 4.14 eV", "formation_energy_in_r2scan_ev": 3.72, "correction_included_in_hse06_ev": -0.16, "bonds_of_the_added_Pt": "O at 2.11, La at 2.94, La at 3.05, La at 3.26, La at 3.33, La at 3.41 Å", "atoms_with_most_spin": [{"atom": "Pt106", "spin": 0.55}, {"atom": "O104", "spin": 0.15, "from_the_added_atom_angstrom": 2.1, "bonds": "Pt at 2.11, La at 2.44, La at 2.52, La at 2.54 Å"}], "unpaired_electrons_tried_in_either_method": [1], "starts": {"HSE06": 2, "r²SCAN": 20}, "largest_force_ev_per_angstrom": 0.035, "relaxed_positions_of_atoms_that_moved_over_0.15_angstrom": {"La3": [8.0, 2.48, 2.9], "La4": [1.67, 3.13, 6.76], "La6": [4.1, 2.02, 0.11], "La7": [7.69, 1.6, 11.45], "La8": [10.92, 0.86, 5.34], "La11": [1.49, 0.18, 9.51], "La14": [8.36, 5.04, 9.37], "La19": [6.86, 2.56, 7.44], "La21": [7.83, 12.27, 4.76], "La24": [5.18, -0.84, 9.16], "La37": [10.35, 2.6, 8.33], "La38": [-0.39, 4.59, 4.07], "La39": [3.62, 0.03, 6.1], "O45": [12.26, 3.66, 2.07], "O54": [2.63, 3.82, -0.62], "O55": [0.22, 11.28, 8.27], "O56": [11.9, 2.93, 5.06], "O58": [7.78, 10.03, 4.07], "O59": [8.68, 4.17, 7.17], "O60": [11.68, 2.29, 10.5], "O71": [12.69, 14.16, 6.88], "O73": [5.68, 9.58, 8.99], "O78": [6.2, 0.93, 0.74], "O80": [8.96, 1.07, 6.88], "O81": [3.68, -0.36, 10.88], "O83": [5.88, 0.21, 7.08], "O88": [9.01, 0.58, 3.98], "O93": [0.91, -0.62, 11.72], "O95": [8.35, 2.46, 9.45], "O97": [8.33, 10.26, 6.8], "O104": [2.78, 3.97, 8.89], "Pt106": [3.69, 2.09, 8.62]}}]}